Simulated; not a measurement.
{"material": "P-3m1 TiTe₂(0001) on Fm-3m ZrN(100)", "family": "joints between two conductors", "design": {"substrate": "ZrN", "film": "TiTe2", "fit": 1}, "method": "One abrupt interface between two stoichiometric slabs in vacuum, at 0 K, with the film strained to the substrate. Each crystal was relaxed beforehand in r²SCAN+rVV10 in VASP. The learned potential PET-MAD ranked its faces and endings, and with D3 chose the arrangement, and but for a ferromagnet set the film's thinning and inner displacements and each slab's far face, which DFT holds as they are. r²SCAN+rVV10 in our DFT code (PAW, 480 eV, dipole correction) relaxed up to 6 Å on each side of the interface, and the same atoms of each slab alone, for up to three pairs of endings. The values are those of the pair with the highest work of separation less what its two cuts cost in the potential.", "check_against_measurements": {"summary": "The works were compared with published values for 30 pairs. The 6 pairs of solid elements, whose values rest on estimated surface energies, were 0.27 J/m² off (root mean square), but the 24 of a metal on a carbide, nitride or boride, mostly measured as liquid drops and then raised by 28% (the median by which the solid metals' calculated surface energies exceed their liquids' measured surface tensions), were 1.3 J/m² too high on average, and their differences hardly beat predicting none (1.15 against 1.26 J/m²). The work functions of 41 faces, nearly all of elements, were 0.31 eV off, and 0.11 eV too low on average. Works between other compounds, and the distance, are unchecked. About a fifth of the library was added after this comparison: most of its magnets, ordered alloys and semimetals, every crystal of over 24 atoms, and those with Pr, Nd or a noble gas.", "properties": {"work of separation": {"bar": "missed, with an error in a change of 1.18 J/m², against a bar of 0.45 and 1.44 for predicting no change", "least_change_taken_as_resolved": "1.45 J/m²"}, "contact potential": {"bar": "missed, with an error in a change of 0.41 eV, against a bar of 0.30 and 0.82 for predicting no change", "least_change_taken_as_resolved": "0.45 eV"}}}, "warnings": ["Nothing tests whether the two crystals would react, or whether this interface could be grown. Other faces, endings or oxygen contents can give very different values."], "substrate": {"formula": "ZrN", "space_group": "Fm-3m", "lattice_lengths_A": [4.58, 4.58, 4.58], "face": "(100)", "cells_in_the_ending": 1, "outer_planes_before_relaxing": "ZrN, ZrN at 2.3 Å", "bare_work_function_eV": 2.18}, "film": {"formula": "TiTe2", "space_group": "P-3m1", "lattice_lengths_A": [3.782, 3.782, 6.66], "face": "(0001)", "cells_in_the_ending": 1, "outer_planes_before_relaxing": "Te, Ti at 1.7 Å", "bare_work_function_eV": 5.04}, "fit": "5 cells of TiTe₂(0001) on 6 of ZrN(100), with [1-100] along [011], in 62.9 Å² and 102 atoms; the film is strained by +2.8% and −1.1% in the plane and −0.6% along its normal", "values": {"work_of_separation_J_per_m2": 1.4, "shortest_distance_across_A": 3.01, "contact_potential_eV": 2.86}, "standard_errors": {}, "definitions": {"work_of_separation_J_per_m2": "The energy to part the interface into two relaxed slabs, with the film still strained.", "shortest_distance_across_A": "The shortest distance between an atom of the substrate and one of the film.", "contact_potential_eV": "The film's work function less the substrate's, on the bare faces that join."}, "search": ["the learned potential PET-MAD, with D3's dispersion, relaxed 32 placings, and has a work of separation of 1.40 J/m² for this one", "ZrN ends, before relaxing and in one cell of its face, in ZrN, ZrN at 2.3 Å", "TiTe₂ ends, before relaxing and in one cell of its face, in Te, Ti at 1.7 Å"], "other_endings": [], "bonding": "shortest distance across 3.01 Å (Te–Zr, the film's atom first); contacts within 1.17 times their covalent radii and 0.7 Å of both atoms' shortest: Te–Zr 9.5 per nm² at 3.01–3.38 Å", "structure": {"cell_A": [[-6.477, 0.0, 0.0], [-3.239, -9.716, 0.0], [0.0, 0.0, 38.4]], "symbols": "Zr N Zr N Zr N Zr N Zr N Zr N Zr N Zr N Zr N Zr N Zr N Zr N Zr N Zr N Zr N Zr N Zr N Zr N Zr N Zr N Zr N Zr N Zr N Zr N Zr N Zr N Zr N Zr N Zr N Zr N Zr N Zr N Zr N Zr N Zr N Zr N Te Ti Te Te Ti Te Te Ti Te Te Ti Te Te Ti Te Te Ti Te Te Ti Te Te Ti Te Te Ti Te Te Ti Te", "substrate_atoms": 72, "positions_from_the_learned_potential_A": [[-4.86, -4.86, 7.18], [-6.47, -3.24, 6.98], [-6.48, -6.48, 9.37], [-4.86, -4.86, 9.33], [-4.86, -4.86, 11.64], [-3.24, -6.48, 11.64], [-6.48, -6.48, 13.93], [-4.86, -4.86, 13.93], [-4.86, -4.86, 16.21], [-6.48, -6.48, 16.3], [-6.48, -6.49, 18.49], [-4.85, -4.86, 18.49], [-4.86, -1.62, 7.18], [-9.71, -9.71, 6.98], [-6.48, -3.24, 9.37], [-4.86, -1.62, 9.33], [-4.86, -1.62, 11.64], [-3.24, -3.24, 11.64], [-6.48, -3.24, 13.93], [-4.86, -1.62, 13.93], [-4.86, -1.62, 16.21], [-6.48, -3.24, 16.28], [-6.48, -3.26, 18.5], [-4.87, -1.62, 18.49], [-8.1, -4.86, 7.18], [-3.23, -3.24, 6.98], [-3.24, -6.48, 9.37], [-8.09, -4.86, 9.33], [-1.62, -4.86, 11.64], [-6.48, -6.48, 11.64], [-3.24, -6.48, 13.93], [-1.62, -4.86, 13.93], [-1.62, -4.86, 16.21], [-3.24, -6.48, 16.27], [-3.24, -6.46, 18.5], [-1.62, -4.86, 18.49], [-1.62, -1.62, 7.18], [-6.47, -9.71, 6.98], [-3.24, -3.24, 9.37], [-1.62, -1.62, 9.33], [-1.62, -1.62, 11.64], [-6.48, -3.24, 11.64], [-3.24, -3.24, 13.93], [-1.62, -1.62, 13.93], [-1.62, -1.62, 16.22], [-3.24, -3.23, 16.29], [-3.24, -3.21, 18.5], [-1.61, -1.62, 18.49], [-4.86, -8.1, 7.18], [-6.47, -6.48, 6.98], [-3.24, -0.0, 9.37], [-4.86, -8.1, 9.33], [-4.86, -8.1, 11.64], [-0.0, 0.0, 11.64], [-3.24, 0.0, 13.93], [-4.86, -8.1, 13.93], [-4.85, -8.1, 16.21], [-6.48, -9.71, 16.3], [-6.48, -9.7, 18.49], [-4.84, -8.1, 18.48], [-8.1, -8.1, 7.18], [-3.23, -6.48, 6.98], [-0.0, -0.0, 9.37], [-8.09, -8.1, 9.33], [-8.1, -8.1, 11.64], [-3.24, 0.0, 11.64], [0.0, 0.0, 13.93], [-8.1, -8.1, 13.93], [-8.1, -8.1, 16.21], [-6.48, -0.0, 16.27], [-6.48, -0.01, 18.5], [-8.11, -8.1, 18.48], [-5.26, -6.1, 31.42], [-4.2, -4.16, 29.72], [-6.37, -4.15, 28.03], [-5.36, -6.09, 24.89], [-4.29, -4.15, 23.23], [-6.45, -4.1, 21.51], [-8.5, -8.04, 31.42], [-7.44, -6.11, 29.72], [-3.14, -6.09, 28.03], [-8.57, -8.04, 24.88], [-7.52, -6.1, 23.2], [-3.23, -6.12, 21.52], [-5.26, -2.21, 31.42], [-4.2, -0.28, 29.72], [-6.37, -0.26, 28.03], [-5.34, -2.19, 24.88], [-4.28, -0.27, 23.19], [-6.48, -0.25, 21.53], [-2.02, -0.27, 31.42], [-4.2, -8.05, 29.72], [-6.37, -8.03, 28.03], [-2.12, -0.27, 24.88], [-4.3, -8.04, 23.24], [-6.44, -8.03, 21.49], [-2.02, -4.15, 31.42], [-0.96, -2.22, 29.72], [-3.14, -2.21, 28.03], [-2.1, -4.16, 24.89], [-1.06, -2.22, 23.24], [-3.21, -2.26, 21.51]], "relaxed_positions_A": [[-4.86, -4.86, 7.18], [-6.47, -3.24, 6.98], [-6.48, -6.48, 9.37], [-4.86, -4.86, 9.33], [-4.86, -4.86, 11.64], [-3.24, -6.48, 11.64], [-6.48, -6.48, 13.93], [-4.86, -4.86, 13.93], [-4.86, -4.86, 16.2], [-6.48, -6.48, 16.32], [-6.48, -6.49, 18.51], [-4.85, -4.86, 18.46], [-4.86, -1.62, 7.18], [-9.71, -9.71, 6.98], [-6.48, -3.24, 9.37], [-4.86, -1.62, 9.33], [-4.86, -1.62, 11.64], [-3.24, -3.24, 11.64], [-6.48, -3.24, 13.93], [-4.86, -1.62, 13.93], [-4.86, -1.62, 16.2], [-6.48, -3.24, 16.29], [-6.48, -3.26, 18.5], [-4.87, -1.62, 18.45], [-8.1, -4.86, 7.18], [-3.23, -3.24, 6.98], [-3.24, -6.48, 9.37], [-8.09, -4.86, 9.33], [-1.62, -4.86, 11.64], [-6.48, -6.48, 11.64], [-3.24, -6.48, 13.93], [-1.62, -4.86, 13.93], [-1.62, -4.86, 16.2], [-3.24, -6.48, 16.27], [-3.24, -6.46, 18.49], [-1.62, -4.86, 18.46], [-1.62, -1.62, 7.18], [-6.47, -9.71, 6.98], [-3.24, -3.24, 9.37], [-1.62, -1.62, 9.33], [-1.62, -1.62, 11.64], [-6.48, -3.24, 11.64], [-3.24, -3.24, 13.93], [-1.62, -1.62, 13.93], [-1.62, -1.62, 16.2], [-3.24, -3.24, 16.3], [-3.24, -3.21, 18.51], [-1.61, -1.62, 18.45], [-4.86, -8.1, 7.18], [-6.47, -6.48, 6.98], [-3.24, -0.0, 9.37], [-4.86, -8.1, 9.33], [-4.86, -8.1, 11.64], [0.0, 0.0, 11.64], [-3.24, 0.0, 13.93], [-4.86, -8.1, 13.93], [-4.85, -8.1, 16.2], [-6.48, -9.72, 16.32], [-6.48, -9.7, 18.51], [-4.83, -8.1, 18.44], [-8.1, -8.1, 7.18], [-3.23, -6.48, 6.98], [-0.0, -0.0, 9.37], [-8.09, -8.1, 9.33], [-8.1, -8.1, 11.64], [-3.24, 0.0, 11.64], [0.0, 0.0, 13.93], [-8.1, -8.1, 13.93], [-8.1, -8.1, 16.2], [-6.48, -0.0, 16.27], [-6.48, -0.01, 18.49], [-8.11, -8.1, 18.45], [-5.28, -6.1, 31.46], [-4.22, -4.17, 29.76], [-6.39, -4.16, 28.07], [-5.36, -6.08, 24.84], [-4.3, -4.14, 23.2], [-6.46, -4.11, 21.48], [-8.51, -8.05, 31.46], [-7.45, -6.11, 29.76], [-3.15, -6.1, 28.07], [-8.58, -8.03, 24.83], [-7.52, -6.09, 23.16], [-3.24, -6.11, 21.49], [-5.28, -2.22, 31.46], [-4.22, -0.28, 29.76], [-6.39, -0.27, 28.07], [-5.34, -2.19, 24.83], [-4.28, -0.25, 23.15], [-6.49, -0.25, 21.49], [-2.04, -0.27, 31.46], [-4.22, -8.06, 29.76], [-6.39, -8.04, 28.07], [-2.12, -0.26, 24.84], [-4.3, -8.03, 23.21], [-6.44, -8.03, 21.44], [-2.04, -4.16, 31.46], [-0.98, -2.23, 29.76], [-3.15, -2.21, 28.07], [-2.11, -4.16, 24.84], [-1.06, -2.2, 23.2], [-3.22, -2.24, 21.47]], "largest_force_eV_per_A": 0.04}, "run_times": ["structure search with the learned potential PET-MAD and D3 (102 atoms): 102 s on 16 vCPUs (AMD EPYC).", "r²SCAN+rVV10 relaxation of a slab in our DFT code, 3 runs (30 to 102 atoms): 37 to 139 s each on 16 vCPUs (AMD EPYC).", "r²SCAN+rVV10 single point of a slab in our DFT code, 3 runs (30 to 102 atoms): 28 to 153 s each on 16 vCPUs (AMD EPYC)."]}